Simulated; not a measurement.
{"formula": "NaLaFeWO6", "space_group": "P2_1", "property": "vacancy", "of": {"defect": "O vacancy", "charge": 0}, "method": {"name": "r²SCAN+U (U = 2.5 eV on Fe and 3 eV on W) supercell, relaxed in a fixed cell", "program": "dft", "known_error": ""}, "notes": ["Only the neutral defect was calculated, though in a crystal with a gap a charged one may cost less.", "An element's sites are numbered in the order in which the structure lists them.", "The values leave out spin–orbit coupling.", "The remaining notes are on the crystal's structure and ground state.", "In our tests on oxides, the gap in r²SCAN with a U missed measured ones by 0.5 eV on average, and was about as often too wide as too narrow.", "With spin–orbit coupling a gap in r²SCAN+U is usually too narrow, so it needn't be nearer the real one than the gap without.", "r²SCAN+U can choose the wrong magnetic order, or give one to a crystal that really has none."], "caution": "Some of these results are doubtful; see the notes after them.", "values": {"formation_energy_with_its_atom_put_in_its_element_eV": null, "element_as": null, "change_of_net_moment_muB": null}, "structure": {"cell": {"a": 5.594, "b": 5.629, "c": 7.818, "beta": 90.08}, "sites": [["Na", "2a", 0.2411, 0, 0.4997], ["La", "2a", 0.2555, 0.9378, -0.0006], ["Fe", "2a", 0.2506, 0.47, 0.2545], ["W", "2a", 0.2489, 0.4728, 0.7312], ["O", "2a", 0.0198, 0.777, 0.2804], ["O", "2a", 0.0629, 0.7508, 0.718], ["O", "2a", 0.1717, 0.4879, 0.9963], ["O", "2a", 0.3349, 0.4523, 0.507], ["O", "2a", 0.4556, 0.2117, 0.8018], ["O", "2a", 0.485, 0.1786, 0.1981]], "relaxed_in": "r²SCAN+U (U = 2.5 eV on Fe and 3 eV on W)", "starting_structure": "a calculated one from the Materials Project"}, "ground_state": {"method": "r²SCAN+U", "program": "dft", "energy_above_hull_meV_per_atom": 0, "magnetic_order": "antiferromagnetic"}, "notes_on_the_results": {"notes": ["Those differ slightly, which adds to the error of any difference between the runs, and can by itself fail a check.", "Its energy isn't settled. Of the 34 atoms over 5.1 Å away, it moves 9 by more than the 0.5 Å that is allowed. The largest such move is O's 0.68 Å, so the supercell may be too small for it, or the crystal unstable. It changes how the orbitals are filled over 5.1 Å away, so the supercell has left the crystal's state. In a supercell of 80 atoms that repeats every 11.1 Å, the calculation gave 5.46 eV for the vacancy on O1, against O₂'s fitted energy. A lone vacancy's energy in this crystal may be very different, so nothing here counts as a value. A learned potential (PET-OMat) gave DFT its first guess.", "The remaining notes are on the crystal's structure and ground state.", "The lowest calculated mixture of competing phases rests on the fitted energy of Fe, with which that metal's compounds are usually off by 0.1 eV for each of its atoms, and seldom by over 0.3. Alloys and other metal-rich compounds of Fe are left out in r²SCAN+U, and one of them might lower the mixture.", "The ground state's band edges weren't searched for again with spin–orbit coupling, so its gap with that may be too wide."]}, "run_times": {"this_property": ["The learned potential PET-OMat, relaxations of a supercell with a vacancy (79 atoms, 6 defect positions): 3.3 min on 16 vCPUs (Intel Xeon).", "r²SCAN+U single point, 16 runs (spin-polarised): from 16 s (40 atoms, 18 k-points) to 8.2 min (79 atoms, 9 k-points) on 16 vCPUs (AMD EPYC), summing to 36 min.", "r²SCAN+U relaxation in a fixed cell, 31 runs (9 k-points, spin-polarised): from 3.5 min (79 atoms, 9 steps) to 30 min (79 atoms, 30 steps) on 16 vCPUs, summing to 4.6 h.", "r²SCAN+U single point (79 atoms, 9 k-points, spin-polarised): 39 min on 16 vCPUs (AMD EPYC).", "r²SCAN+U relaxation in a fixed cell, with its SCF unconverged (79 atoms, 9 k-points, spin-polarised): 11 min on 16 vCPUs (AMD EPYC).", "r²SCAN+U relaxation in a fixed cell (79 atoms, 9 k-points, spin-polarised, 23 steps): 2.3 h on 32 vCPUs (AMD EPYC).", "Together these used 172 vCPU-hours.", "Its runs, timed or not, include those on the perfect crystal, but not any shared ones behind its element's energy."]}}